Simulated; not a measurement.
{"formula": "Bi4Ti3O12", "space_group": "I4/mmm", "property": "Raman spectrum", "method": {"name": "harmonic modes at Γ, from force constants, Born charges and Raman tensors by perturbation theory in r²SCAN, with Placzek's formula for a powder's areas at 532 nm and 300 K, off resonance", "program": "The DFT code, with our own scripts for the modes, their symmetries and their areas", "known_error": "In our tests on 40 insulators, half of 110 measured Raman lines were met within 1.4%, and nine in ten within 7%; none of those crystals had an imaginary mode at Γ."}, "notes": ["Strongest means of largest area. Widths aren't calculated, and a narrow line may stand taller.", "A mode whose frequency is imaginary or zero has no Raman strength.", "Only a few kinds of bond are examined in naming a mode's motion, so it may also stretch others.", "A negative frequency is an imaginary one.", "Wavevectors q are in the reciprocal axes of the conventional cell.", "The vibrations are calculated without spin–orbit coupling, which can shift them with such heavy atoms.", "The remaining notes are on the crystal's structure and ground state.", "The gap in r²SCAN is typically 20 to 30% too narrow, by our tests.", "With spin–orbit coupling a gap in r²SCAN is usually too narrow, so it needn't be nearer the real one than the gap without."], "caution": "Some of these results are doubtful; see the notes after them.", "values": {"lines_allowed_by_symmetry": 16, "strongest_line_cm-1": null, "strongest_line_percent_of_area": null, "strongest_line_efficiency_1e-9_per_cm_per_sr": null, "total_efficiency_1e-9_per_cm_per_sr": null, "lines": [{"frequency_cm-1": -117, "symmetry": "Eg", "area_percent_of_strongest": null, "kinetic_energy_and_motion": "Bi 68%, O 31%"}, {"frequency_cm-1": 27, "symmetry": "Eg", "area_percent_of_strongest": null, "kinetic_energy_and_motion": "Bi 81%"}, {"frequency_cm-1": 83, "symmetry": "Eg", "area_percent_of_strongest": null, "kinetic_energy_and_motion": "O 38%, Bi 37%, Ti 25%"}, {"frequency_cm-1": 89, "symmetry": "A1g", "area_percent_of_strongest": null, "kinetic_energy_and_motion": "Bi 77%"}, {"frequency_cm-1": 164, "symmetry": "A1g", "area_percent_of_strongest": null, "kinetic_energy_and_motion": "Bi 92%"}, {"frequency_cm-1": 184, "symmetry": "Eg", "area_percent_of_strongest": null, "kinetic_energy_and_motion": "O 85%"}, {"frequency_cm-1": 209, "symmetry": "A1g", "area_percent_of_strongest": null, "kinetic_energy_and_motion": "Ti 48%, Bi 28%, O 24%"}, {"frequency_cm-1": 231, "symmetry": "Eg", "area_percent_of_strongest": null, "kinetic_energy_and_motion": "Ti 56%, O 39%"}, {"frequency_cm-1": 259, "symmetry": "Eg", "area_percent_of_strongest": null, "kinetic_energy_and_motion": "O 95%"}, {"frequency_cm-1": 286, "symmetry": "B1g", "area_percent_of_strongest": null, "kinetic_energy_and_motion": "O 100%"}, {"frequency_cm-1": 423, "symmetry": "B1g", "area_percent_of_strongest": null, "kinetic_energy_and_motion": "O 100%"}, {"frequency_cm-1": 480, "symmetry": "A1g", "area_percent_of_strongest": null, "kinetic_energy_and_motion": "O 87%"}, {"frequency_cm-1": 491, "symmetry": "Eg", "area_percent_of_strongest": null, "kinetic_energy_and_motion": "O 100%"}, {"frequency_cm-1": 592, "symmetry": "Eg", "area_percent_of_strongest": null, "kinetic_energy_and_motion": "O 96%; stretches Ti–O"}, {"frequency_cm-1": 644, "symmetry": "A1g", "area_percent_of_strongest": null, "kinetic_energy_and_motion": "O 99%; stretches Ti–O"}, {"frequency_cm-1": 833, "symmetry": "A1g", "area_percent_of_strongest": null, "kinetic_energy_and_motion": "O 74%, Ti 26%; stretches Ti–O"}], "optical_modes_by_where_symmetry_allows_them": {"Raman": "6A1g + 2B1g + 8Eg", "infrared": "8A2u + 10Eu", "neither Raman nor infrared": "2B2u"}, "mean_electronic_permittivity": 6.92}, "structure": {"cell": {"a": 3.811, "c": 32.764}, "sites": [["Bi", "4e", 0, 0, 0.2886], ["Bi", "4e", 0, 0, 0.4332], ["Ti", "2a", 0, 0, 0], ["Ti", "4e", 0, 0, 0.128], ["O", "4c", 0, 0.5, 0], ["O", "4d", 0, 0.5, 0.25], ["O", "4e", 0, 0, 0.0598], ["O", "4e", 0, 0, 0.1822], ["O", "8g", 0, 0.5, 0.1156]], "relaxed_in": "r²SCAN", "starting_structure": "a calculated one from the Materials Project"}, "ground_state": {"method": "r²SCAN", "program": "dft", "energy_above_hull_meV_per_atom": 58, "magnetic_order": "none"}, "notes_on_the_results": {"notes": ["Its lines under 50 cm⁻¹ aren't counted among the strongest, in the shares or in the efficiencies. They lie close to the laser's own line, and their areas go nearly as the inverse square of an unsure frequency. As calculated, and in percent of the strongest line above 50 cm⁻¹, the area is 565 at 27 cm⁻¹.", "By the unsettled areas, the line of largest area above 50 cm⁻¹, at 231 cm⁻¹ and of symmetry Eg, has an efficiency of 1553 × 10⁻⁹ per cm and steradian, and 46% of the area of all the lines above 50 cm⁻¹. Together, they have 3388 × 10⁻⁹ per cm and steradian.", "No strongest line or area counts as a value, since the structure is unstable as calculated.", "For the three strongest lines above 50 cm⁻¹ by the unsettled areas, the sites with at least 15% of the kinetic energy are: Ti2 (56%), O4 (21%) and O3 (17%) in the Eg line at 231 cm⁻¹; O5 (93%) in the Eg line at 592 cm⁻¹; O5 (100%) in the B1g line at 286 cm⁻¹. An element's sites are numbered in the structure's order.", "With a least direct gap of only 2.74 eV in r²SCAN, the Raman strengths are rough, and in our test a gap of 1.2 eV gave ZnO the wrong strongest line. They grow fast as a gap narrows, so any error in the gap shows in them, and a laser of 2.33 eV that is near the real gap, or above it, gives other strengths, by resonance.", "An imaginary frequency means that in r²SCAN the crystal would distort along that vibration. Moving the atoms along the vibration at 173i cm⁻¹ would lower the space group to Imm2 or Fmm2, or further, depending on how its components are combined.", "An imaginary mode, Eu at 173i cm⁻¹, isn't Raman-active, and so isn't among the lines.", "Its harmonic spectrum, by frozen waves, has a mode of 229i cm⁻¹ at q = (1/2, 1/2, 0), so the crystal may distort at 0 K, and all of this is for the undistorted structure.", "The remaining notes are on the crystal's structure and ground state.", "The crystal lies 58 meV per atom above another structure of this formula, one from the Materials Project in space group Pc."]}, "run_times": {"this_property": ["r²SCAN DFPT Γ-point phonons, permittivity and Born charges with their ground state (19 atoms, 81 k-points, further k-points of its own for the field's response): 58 s on 16 vCPUs (AMD EPYC).", "r²SCAN DFPT Raman tensors and χ⁽²⁾ with their ground state (19 atoms, 49 k-points, further k-points of its own for the field's response): 93 s on 16 vCPUs (AMD EPYC).", "Together these used 40 vCPU-minutes."]}}